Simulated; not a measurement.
{"formula": "K2SnI2Cl2", "space_group": "C2/m", "property": "Bader charges", "method": {"name": "r²SCAN+rVV10, with Bader's analysis of the density", "program": "our DFT code", "known_error": "In our tests on over 100 crystals, our DFT code's and VASP's mean charges of an element differed by 0.01 e in the median, and by about 0.3 e at most, in perchlorates, where our DFT code's match a calculation with all the electrons."}, "notes": ["A Bader charge is not an oxidation state: in a salt it's usually smaller, and in an alloy it also counts how the atoms share the space.", "Our own script averages the atoms' charges, and gives any maximum of the density on a bond between two like atoms of a non-metal or metalloid to those atoms.", "The values leave out spin–orbit coupling.", "The remaining notes are on the crystal's structure and ground state.", "The gap of a halide in r²SCAN+rVV10 is typically 25 to 35% too narrow, by our tests."], "structure": {"cell": {"a": 15.892, "b": 4.513, "c": 8.426, "beta": 120.88}, "sites": [["K", "4i", 0.1596, 0, 0.6033], ["Sn", "2a", 0, 0, 0], ["I", "4i", 0.4623, 0, 0.229], ["Cl", "4i", 0.1951, 0, 0.2734]], "relaxed_in": "r²SCAN+rVV10", "starting_structure": "a calculated one from the Alexandria database"}, "values": {"mean_charges_e": {"K": 0.85, "Sn": 1.14, "I": -0.64, "Cl": -0.78}, "mean_basin_volumes_Å3": {"K": 22.3, "Sn": 24.0, "I": 53.1, "Cl": 36.7}}, "ground_state": {"method": "r²SCAN+rVV10", "program": "our DFT code", "energy_above_hull_meV_per_atom": 45, "magnetic_order": "none"}, "notes_on_the_results": {"notes": ["The basins leave out 4% of the cell, where the density is under 0.001 electrons per bohr³."]}, "run_times": {"this_property": ["Our DFT code, r²SCAN+rVV10 single point with Bader charges (7 atoms, 144 k-points): 41 s on 4 vCPUs (Intel Xeon)."]}}